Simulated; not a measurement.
{"material": "R-3m PdCoO₂(01-12) on Pm-3m TiRe(110)", "family": "joints between two conductors", "design": {"substrate": "TiRe", "film": "PdCoO2", "fit": 1}, "method": "One abrupt interface between two stoichiometric slabs in vacuum, at 0 K, with the film strained to the substrate. Indices are on the axes of each space group's standard setting. Each crystal was relaxed beforehand in r²SCAN+rVV10 in VASP. The learned potential PET-MAD ranked its faces and endings, and with D3 chose the arrangement, and but for magnetic metals and some other magnets set the film's thinning and inner displacements and each slab's far face, which DFT holds as they are. r²SCAN+rVV10 in our DFT code (PAW, 480 eV, dipole correction) relaxed up to 6 Å on each side of the interface, and the same atoms of each slab alone, for up to three pairs of endings. The values are those of the pair with the highest work of separation less the cost of its two cuts, which is the potential's less what the bare slabs gain in DFT.", "check_against_measurements": {"summary": "The works were compared with published values for 30 pairs. The 6 pairs of solid elements, whose values rest on estimated surface energies, were 0.27 J/m² off (root mean square), but the 24 of a metal on a carbide, nitride or boride, mostly measured as liquid drops and then raised by 28% (the median by which the solid metals' calculated surface energies exceed their liquids' measured surface tensions), were 1.3 J/m² too high on average, and their differences hardly beat predicting none (1.15 against 1.26 J/m²). The work functions of 41 faces, nearly all of elements, were 0.31 eV off, and 0.11 eV too low on average. Works between other compounds, and the distance, are unchecked. About a fifth of the library was added after this comparison: most of its magnets, ordered alloys and semimetals, every crystal of over 24 atoms, and those with Pr, Nd or a noble gas.", "properties": {"work of separation": {"bar": "missed, with an error in a change of 1.18 J/m², against a bar of 0.45 and 1.44 for predicting no change", "least_change_taken_as_resolved": "1.45 J/m²"}, "contact potential": {"bar": "missed, with an error in a change of 0.41 eV, against a bar of 0.30 and 0.82 for predicting no change", "least_change_taken_as_resolved": "0.45 eV"}}}, "warnings": ["Nothing tests how far the two crystals would react in time, or whether this interface could be grown. Other faces, endings or oxygen contents can give very different values."], "substrate": {"formula": "TiRe", "space_group": "Pm-3m", "lattice_lengths_A": [3.097, 3.097, 3.097], "face": "(110)", "cells_in_the_ending": 1, "outer_planes_before_relaxing": "TiRe, TiRe at 2.2 Å", "on_the_relaxed_bare_face": "each element's outermost atom lies at a depth of 0.0 Å for Re and 0.0 Å for Ti", "bare_work_function_eV": 4.79}, "film": {"formula": "PdCoO2", "space_group": "R-3m", "lattice_lengths_A": [2.817, 2.817, 17.74], "face": "(01-12)", "cells_in_the_ending": 1, "outer_planes_before_relaxing": "O, PdCo at 0.5 Å, O at 1.1 Å, O at 2.4 Å", "on_the_relaxed_bare_face": "each element's outermost atom lies at a depth of 0.0 Å for O, 0.5 Å for Co and 0.5 Å for Pd", "note": "The lattice lengths are the unstrained crystal's, and the bare levels the strained film's.", "bare_work_function_eV": 5.0}, "fit": "3 cells of PdCoO₂(01-12) on 4 of TiRe(110), with [01-1-1] along [001], in 54.3 Å² and 108 atoms; the film is strained by +3.6% and +1.0% in the plane and −1.8% along its normal", "values": {"work_of_separation_J_per_m2": 3.81, "shortest_distance_across_A": 1.98, "contact_potential_eV": 0.21}, "standard_errors": {}, "definitions": {"work_of_separation_J_per_m2": "The energy to part the interface into two relaxed slabs, with the film still strained.", "shortest_distance_across_A": "The shortest distance between an atom of the substrate and one of the film.", "contact_potential_eV": "The film's work function less the substrate's, on the bare faces that join."}, "search": ["the learned potential PET-MAD, with D3's dispersion, relaxed 32 placings, and has a work of separation of 4.36 J/m² for this one", "TiRe ends, before relaxing and in one cell of its face, in TiRe, TiRe at 2.2 Å", "PdCoO₂ ends, before relaxing and in one cell of its face, in O, PdCo at 0.5 Å, O at 1.1 Å, O at 2.4 Å"], "other_endings": [], "bonding": "shortest distance across 1.98 Å (O–Re, the film's atom first); contacts within 1.17 times their covalent radii and 0.7 Å of both atoms' shortest: O–Re 5.5 per nm² at 1.98–2.32 Å, O–Ti 3.7 per nm² at 2.02 Å, Co–Re 5.5 per nm² at 2.39–2.63 Å, Pd–Re 5.5 per nm² at 2.55–2.75 Å, Co–Ti 3.7 per nm² at 2.58 Å, Pd–Ti 7.4 per nm² at 2.65–3.02 Å", "structure": {"cell_A": [[6.194, 0.0, 0.0], [0.0, 8.759, 0.0], [0.0, 0.0, 36.0]], "symbols": "Ti Re Ti Re Ti Re Ti Re Ti Re Ti Re Ti Re Ti Re Ti Re Ti Re Ti Re Ti Re Ti Re Ti Re Ti Re Ti Re Ti Re Ti Re Ti Re Ti Re Ti Re Ti Re Ti Re Ti Re O Co Pd O O Co Pd O O Co Pd O O Co Pd O O Co Pd O O Co Pd O O Co Pd O O Co Pd O O Co Pd O O Co Pd O O Co Pd O O Co Pd O O Co Pd O O Co Pd O O Co Pd O", "substrate_atoms": 48, "positions_from_the_learned_potential_A": [[0.0, 2.19, 6.56], [1.55, 8.75, 6.64], [0.0, 8.76, 8.76], [1.55, 2.19, 8.7], [6.19, 2.19, 10.91], [1.55, 8.76, 10.92], [6.19, 0.0, 13.1], [1.55, 2.19, 13.09], [0.04, 2.19, 15.24], [1.56, 8.75, 15.29], [0.01, 8.76, 17.45], [1.57, 2.19, 17.43], [0.0, 6.57, 6.56], [1.55, 4.37, 6.64], [0.0, 4.38, 8.76], [1.55, 6.57, 8.7], [6.19, 6.57, 10.91], [1.55, 4.38, 10.92], [6.19, 4.38, 13.1], [1.54, 6.57, 13.07], [6.16, 6.57, 15.26], [1.56, 4.39, 15.29], [0.01, 4.38, 17.45], [1.61, 6.57, 17.32], [3.1, 2.19, 6.56], [4.65, 8.75, 6.64], [3.1, 8.76, 8.76], [4.65, 2.19, 8.7], [3.1, 2.19, 10.91], [4.65, 8.76, 10.92], [3.1, 0.01, 13.1], [4.65, 2.19, 13.09], [3.11, 2.19, 15.29], [4.63, 8.76, 15.33], [3.06, 0.02, 17.49], [4.74, 2.19, 17.37], [3.1, 6.57, 6.56], [4.65, 4.37, 6.64], [3.1, 4.38, 8.76], [4.65, 6.57, 8.7], [3.1, 6.57, 10.91], [4.65, 4.38, 10.92], [3.1, 4.37, 13.1], [4.65, 6.57, 13.09], [3.08, 6.57, 15.2], [4.63, 4.38, 15.33], [3.06, 4.37, 17.49], [4.57, 6.57, 17.49], [0.36, 3.66, 29.44], [1.4, 2.2, 28.95], [4.65, 3.66, 28.91], [2.63, 3.66, 28.56], [1.07, 2.2, 27.15], [2.21, 3.66, 26.7], [5.3, 2.2, 26.66], [3.35, 2.2, 26.2], [1.75, 3.66, 24.86], [2.89, 2.2, 24.38], [5.98, 3.66, 24.37], [4.02, 3.65, 23.88], [2.43, 2.2, 22.54], [3.58, 3.66, 22.06], [0.46, 2.2, 22.07], [4.7, 2.2, 21.57], [3.12, 3.68, 20.18], [4.18, 2.2, 19.72], [1.14, 3.64, 19.74], [5.33, 3.64, 19.1], [0.36, 6.58, 29.44], [1.4, 5.12, 28.95], [4.65, 6.58, 28.91], [2.63, 6.58, 28.56], [1.07, 5.12, 27.15], [2.21, 6.58, 26.7], [5.3, 5.12, 26.66], [3.35, 5.12, 26.2], [1.75, 6.58, 24.86], [2.89, 5.12, 24.38], [5.98, 6.58, 24.37], [4.03, 6.58, 23.9], [2.44, 5.12, 22.55], [3.6, 6.58, 22.08], [0.48, 5.11, 22.09], [4.73, 5.1, 21.61], [3.15, 6.58, 20.26], [4.24, 5.15, 19.69], [1.16, 6.58, 19.8], [5.37, 6.57, 19.28], [0.36, 0.74, 29.44], [1.4, 8.04, 28.95], [4.65, 0.74, 28.91], [2.63, 0.74, 28.56], [1.07, 8.04, 27.15], [2.21, 0.74, 26.7], [5.3, 8.04, 26.66], [3.35, 8.04, 26.2], [1.75, 0.74, 24.86], [2.89, 8.04, 24.38], [5.98, 0.74, 24.37], [4.02, 0.74, 23.88], [2.44, 8.04, 22.55], [3.58, 0.74, 22.06], [0.48, 8.05, 22.09], [4.73, 8.06, 21.61], [3.12, 0.71, 20.18], [4.24, 8.0, 19.69], [1.14, 0.76, 19.74], [5.33, 0.76, 19.1]], "relaxed_positions_A": [[0.0, 2.19, 6.56], [1.55, 8.75, 6.64], [0.0, 8.76, 8.76], [1.55, 2.19, 8.7], [6.19, 2.19, 10.91], [1.55, 8.76, 10.92], [6.19, -0.0, 13.09], [1.56, 2.19, 13.09], [0.04, 2.19, 15.23], [1.56, 8.75, 15.3], [0.02, 8.75, 17.46], [1.53, 2.19, 17.43], [0.0, 6.57, 6.56], [1.55, 4.37, 6.64], [0.0, 4.38, 8.76], [1.55, 6.57, 8.7], [6.19, 6.57, 10.91], [1.55, 4.38, 10.92], [6.19, 4.38, 13.09], [1.54, 6.57, 13.07], [6.17, 6.57, 15.28], [1.56, 4.39, 15.3], [0.02, 4.39, 17.46], [1.59, 6.57, 17.36], [3.1, 2.19, 6.56], [4.65, 8.75, 6.64], [3.1, 8.76, 8.76], [4.65, 2.19, 8.7], [3.1, 2.19, 10.91], [4.65, 8.76, 10.92], [3.1, 0.01, 13.1], [4.65, 2.19, 13.09], [3.11, 2.19, 15.31], [4.63, 8.76, 15.34], [3.06, 0.0, 17.53], [4.75, 2.19, 17.39], [3.1, 6.57, 6.56], [4.65, 4.37, 6.64], [3.1, 4.38, 8.76], [4.65, 6.57, 8.7], [3.1, 6.57, 10.91], [4.65, 4.38, 10.92], [3.1, 4.38, 13.1], [4.64, 6.57, 13.09], [3.08, 6.57, 15.23], [4.64, 4.38, 15.34], [3.06, 4.38, 17.53], [4.6, 6.57, 17.5], [0.37, 3.65, 29.44], [1.41, 2.19, 28.95], [4.66, 3.65, 28.91], [2.64, 3.65, 28.56], [1.08, 2.19, 27.15], [2.22, 3.65, 26.7], [5.31, 2.2, 26.66], [3.36, 2.2, 26.2], [1.76, 3.66, 24.86], [2.9, 2.2, 24.38], [5.99, 3.65, 24.38], [4.04, 3.65, 23.88], [2.42, 2.2, 22.54], [3.58, 3.66, 22.06], [0.46, 2.2, 22.07], [4.71, 2.2, 21.58], [3.11, 3.68, 20.19], [4.18, 2.19, 19.71], [1.15, 3.64, 19.74], [5.34, 3.63, 19.11], [0.37, 6.57, 29.44], [1.41, 5.11, 28.95], [4.66, 6.57, 28.91], [2.64, 6.57, 28.56], [1.08, 5.11, 27.15], [2.22, 6.57, 26.7], [5.31, 5.12, 26.66], [3.36, 5.12, 26.2], [1.76, 6.57, 24.86], [2.9, 5.12, 24.38], [5.99, 6.57, 24.38], [4.04, 6.58, 23.91], [2.44, 5.11, 22.55], [3.6, 6.58, 22.08], [0.47, 5.09, 22.12], [4.73, 5.1, 21.62], [3.14, 6.57, 20.27], [4.25, 5.15, 19.69], [1.15, 6.58, 19.87], [5.39, 6.57, 19.31], [0.37, 0.73, 29.44], [1.41, 8.03, 28.95], [4.66, 0.73, 28.91], [2.64, 0.73, 28.56], [1.08, 8.03, 27.15], [2.22, 0.73, 26.7], [5.31, 8.04, 26.66], [3.36, 8.04, 26.2], [1.76, 0.74, 24.86], [2.9, 8.04, 24.38], [5.99, 0.73, 24.38], [4.04, 0.74, 23.88], [2.44, 8.04, 22.55], [3.58, 0.73, 22.06], [0.47, 8.06, 22.12], [4.73, 8.05, 21.62], [3.11, 0.71, 20.19], [4.25, 8.0, 19.69], [1.15, 0.75, 19.74], [5.34, 0.75, 19.11]], "largest_force_eV_per_A": 0.068}, "run_times": ["structure search with the learned potential PET-MAD and D3 (108 atoms): 227 s on 16 vCPUs (AMD EPYC).", "r²SCAN+rVV10 relaxation of a slab in our DFT code, 3 runs (48 to 108 atoms): 47 to 389 s each on 16 vCPUs (AMD EPYC).", "r²SCAN+rVV10 single point of a slab in our DFT code, 3 runs (48 to 108 atoms): 55 to 310 s each on 16 vCPUs (AMD EPYC, Intel Xeon)."]}